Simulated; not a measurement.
{"formula": "CeRhAl", "space_group": "Pnma", "property": "dilute substitutional solute", "of": {"solute": "Cr"}, "method": {"name": "r²SCAN supercell, relaxed in a fixed cell and corrected for its strain", "program": "dft", "known_error": "In pure non-magnetic metals, plain r²SCAN missed 22 measured heats of solution by 0.13 eV on average and up to 0.5, 32 changes of volume by 0.6 Å³ and up to 3.8, with transition metals' the worst, and 18 bindings with a vacancy by 0.07 eV and up to 0.2, and all three heats at saturation were 0.3 to 0.7 eV too high; no compound was checked; no magnet was checked in this functional."}, "notes": ["One atom of Cr took the place of one of Al or Rh or Ce in a ferromagnetic supercell of 96 atoms that repeats every 11.1 Å, and the atoms were relaxed in the fixed cell. Each of six unlike sites was calculated.", "An element's sites are numbered in the order in which the structure lists them.", "The remaining notes are on the crystal's structure and ground state.", "r²SCAN leaves the 4f electron of trivalent Ce at the Fermi level, which can make an insulator a metal. A partly filled 4f shell has several states in r²SCAN, and a calculation can end in one that is up to 0.1 eV per atom above the lowest.", "r²SCAN can give a metal moments that are too large, or that the real one lacks, and can choose the wrong order."], "caution": "Some of these results are doubtful; see the notes after them.", "structure": {"cell": {"a": 7.108, "b": 4.236, "c": 15.767}, "sites": [["Ce", "4c", 0.026, 0.25, 0.2201], ["Ce", "4c", 0.1536, 0.25, 0.4403], ["Rh", "4c", 0.2114, 0.25, 0.0777], ["Rh", "4c", 0.2664, 0.25, 0.8174], ["Al", "4c", 0.0069, 0.25, 0.9392], ["Al", "4c", 0.1481, 0.25, 0.6499]], "relaxed_in": "r²SCAN", "starting_structure": "a calculated one from the Materials Project"}, "values": {"heat_of_solution_from_its_element_eV": null, "heat_of_solution_at_saturation_eV": null, "change_of_volume_Å3_per_solute_atom": null}, "ground_state": {"method": "r²SCAN", "program": "dft", "energy_above_hull_meV_per_atom": 0, "magnetic_order": "ferromagnetic", "kind_of_order_is_decided_in_this_method": false}, "notes_on_the_results": {"notes": ["Those differ slightly, which adds to the error of any difference between the runs, and can by itself fail a check.", "With the Cr on Al2, a check fails. It changes the moments of atoms over 5.1 Å away by up to 0.4 μB, so the supercell has left the crystal's magnetic state. With the Cr on Rh1, a check fails. It changes the moments of atoms over 5.2 Å away by up to 1.6 μB, so the supercell has left the crystal's magnetic state. So the numbers below are only as calculated, and none counts as a value.", "Its heat of solution on Al1 is 0.59 eV, counted from antiferromagnetic bcc Cr (space group Im-3m). That is for the growth of the host that favours the solute most, with a chemical potential, counted from the element at 0 K, of −1.05 eV for Al, in equilibrium with solid CeRh from the Materials Project. The heat would be 0.80 eV on Rh2, 0.85 eV on Al2, 0.95 eV on Rh1, 1.47 eV on Ce2 and 1.89 eV on Ce1, in the growth that favours each. So those differences needn't be site preferences. The Cr prefers the site of Al1 to that of Rh2 by 0.72 eV where the host is grown poorest in Al or Ce, and the site of Rh2 to that of Al1 by 0.10 eV where it is poorest in Rh. None of the compounds of Cr that were calculated would form first in that growth, so the heat at saturation is the same. The higher the heat at saturation, the less dissolves. r²SCAN puts the magnetic metal Cr too low in energy beside many of its compounds, so a heat that is counted from it may be some tenths of an eV too high, above all where the solute loses its moment.", "With the Cr on Al1, relaxing moves the nearest atoms: 4 Rh by 0.03 to 0.19 Å outwards; 3 Al by 0.01 Å inwards. The Cr ends 0.04 Å off the site, and as nearest neighbours has 4 Rh at 2.68 to 2.88 Å, 3 Al at 2.86 Å and 1 Ce at 3.12 Å. By the cell's stress and the host's bulk modulus, each atom of Cr would swell the crystal by 1.4 Å³, or 7% of a mean atom's volume. The Cr has a moment of 3.46 μB, along the host's. It changes the crystal's net moment by +4.28 μB.", "On Rh2 the Cr would change the volume by +3.8 Å³, has a moment of 3.31 μB against the host's, and has 3 Al at 2.73 to 2.80 Å and 6 Ce at 2.98 to 3.08 Å. On Ce2 it would change the volume by −11.9 Å³, has a moment of 3.91 μB against the host's, and has 5 Rh at 2.93 to 3.11 Å, 6 Al at 3.02 to 3.24 Å and 2 Ce at 3.43 Å.", "No site between the atoms was calculated. Each cell was relaxed again after the Cr had been pushed 0.3 Å off its place, so that no symmetry could hold it. That gained no more than 0.02 eV. A lower form may still have been missed. Zero-point motion and the entropy of vibrations are left out.", "The remaining notes are on the crystal's structure and ground state.", "The magnetic order is undecided, since the lowest states are too close to rank with confidence."]}, "run_times": {"this_property": ["Choice of a supercell: 1 s on 16 vCPUs (AMD EPYC).", "r²SCAN single point (24 atoms, 384 k-points, spin-polarised): 6.0 min on 4 vCPUs (Intel Xeon Platinum 8488C).", "r²SCAN single point, 13 runs (spin-polarised): from 1.8 min (24 atoms, 384 k-points) to 3.9 min (96 atoms, 8 k-points) on 16 vCPUs (Intel Xeon), summing to 38 min.", "r²SCAN single point, 5 runs (96 atoms, 96 k-points, spin-polarised): 14 to 30 min each on 32 vCPUs (Intel Xeon), summing to 98 min.", "r²SCAN relaxation in a fixed cell, 18 runs (96 atoms, 8 k-points, spin-polarised): from 2.2 min (4 steps) to 14 min (6 steps) on 16 vCPUs, summing to 2.2 h.", "r²SCAN relaxation in a fixed cell, with its SCF unconverged, 2 runs (96 atoms, 8 k-points, spin-polarised): 67 to 80 min each on 16 vCPUs (Intel Xeon).", "r²SCAN relaxation in a fixed cell, 2 runs (96 atoms, 8 k-points, spin-polarised): 4.9 h (3 steps) and 6.7 h (7 steps) on 32 vCPUs (Intel Xeon).", "r²SCAN single point, with its SCF unconverged (96 atoms, 8 k-points, spin-polarised): 86 min on 16 vCPUs (Intel Xeon).", "r²SCAN single point, with its SCF unconverged (96 atoms, 96 k-points, spin-polarised): 3.3 h on 32 vCPUs (Intel Xeon).", "r²SCAN single point, 2 runs (96 atoms, spin-polarised): 3.1 h (8 k-points) and 6.4 h (96 k-points) on 32 vCPUs (Intel Xeon).", "r²SCAN single point, out of memory (96 atoms, 96 k-points, spin-polarised): 8 s on 32 vCPUs (AMD EPYC).", "Together these used 942 vCPU-hours.", "Its runs, timed or not, include those on the perfect crystal, but not any shared ones behind its elements' energies and its competing phases."]}}